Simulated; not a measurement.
{"formula": "(O2)ZrF5", "space_group": "Cmmm", "property": "Bader charges", "method": {"name": "r²SCAN+rVV10, with Bader's analysis of the density", "program": "our DFT code", "known_error": "In our tests on over 100 crystals, our DFT code's and VASP's mean charges of an element differed by 0.01 e in the median, and by about 0.3 e at most, in perchlorates, where our DFT code's match a calculation with all the electrons."}, "notes": ["Sites are numbered by element in the order of the structure's list, and are given only where an element's atoms differ by 0.05 e or more.", "A Bader charge is not an oxidation state: in a salt it's usually smaller, and in an alloy it also counts how the atoms share the space.", "Our own script averages the atoms' charges, and gives any maximum of the density on a bond between two like atoms of a non-metal or metalloid to those atoms.", "The remaining notes are on the crystal's structure and ground state.", "Where the moments lie on non-metals, the gap in r²SCAN+rVV10 can be far narrower than a hybrid functional's.", "r²SCAN+rVV10 can choose the wrong magnetic order, or give one to a crystal that really has none."], "caution": "The crystal's structure or ground state is in some doubt; see the notes after the results.", "values": {"mean_charges_e": {"Zr": 2.89, "O": 0.29, "F": -0.69}, "charges_of_unlike_sites_e": {"F1": -0.75, "F2": -0.63, "F3": -0.73}, "mean_basin_volumes_Å3": {"Zr": 9.1, "O": 13.1, "F": 14.3}}, "structure": {"cell": {"a": 6.711, "b": 9.348, "c": 7.079}, "sites": [["Zr", "4i", 0, 0.3074, 0], ["O", "4j", 0, 0.4388, 0.5], ["O", "4k", 0, 0, 0.419], ["F", "4l", 0, 0.5, 0.164], ["F", "8n", 0, 0.2462, 0.2788], ["F", "8p", 0.1981, 0.1312, 0]], "relaxed_in": "r²SCAN+rVV10", "starting_structure": "a calculated one from the Alexandria database"}, "ground_state": {"method": "r²SCAN+rVV10", "program": "our DFT code", "energy_above_hull_meV_per_atom": 67, "magnetic_order": "ferromagnetic", "kind_of_order_is_decided_in_this_method": false}, "notes_on_the_results": {"notes": ["The basins leave out 4% of the cell, where the density is under 0.001 electrons per bohr³.", "The remaining notes are on the crystal's structure and ground state.", "The magnetic order is undecided, since the lowest states are too close to rank with confidence.", "The gap depends on the order: in r²SCAN+rVV10 and on the same k-points, another state, with opposed spins and no net moment, has a gap that is 0.08 eV wider."]}, "run_times": {"this_property": ["Our DFT code, r²SCAN+rVV10 single point with Bader charges (16 atoms, 192 k-points, spin-polarised): 21 s on 16 vCPUs (AMD EPYC)."]}}